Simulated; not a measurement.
{"formula": "Ce2Th3PuP6", "space_group": "C2/m", "property": "band gap", "method": {"name": "HSE06, without phonons or spin–orbit coupling", "program": "dft", "known_error": "In our tests HSE06 closed several narrow gaps, of up to 0.3 eV, and an optical one of 0.75 eV. A zero can also be false where the real crystal has a lower symmetry."}, "notes": ["The remaining notes are on the crystal's structure and ground state.", "r²SCAN leaves the 4f electron of trivalent Ce at the Fermi level, which can make an insulator a metal. A partly filled 4f shell has several states in r²SCAN, and a calculation can end in one that is up to 0.1 eV per atom above the lowest.", "A partly filled 5f shell has several states in r²SCAN, and a calculation can end in one that is up to 0.1 eV per atom above the lowest, with another gap and another ranking of the magnetic orders. In our tests, r²SCAN's volumes for metals with moments on plutonium ran from 6% too small to 10% too large.", "The ground state's moments on plutonium are the spins alone, without the orbital moments that spin–orbit coupling brings. The real moments on plutonium, and their order, may be quite different, and in many such metals they vanish.", "DFT can miss strong correlation in the 5f bands of plutonium, so the real states at the Fermi level may be quite different.", "r²SCAN can give a metal moments that are too large, or that the real one lacks, and can choose the wrong order."], "caution": "Some of these results are doubtful; see the notes after them.", "values": {"band_gap_eV": 0.0}, "structure": {"cell": {"a": 18.113, "b": 4.156, "c": 8.319, "beta": 103.1}, "sites": [["Ce", "4i", 0.3337, 0, 0.1676], ["Th", "2a", 0, 0, 0], ["Th", "4i", 0.3331, 0, 0.6651], ["Pu", "2c", 0, 0, 0.5], ["P", "4i", 0.166, 0, 0.5808], ["P", "4i", 0.1657, 0, 0.086], ["P", "4i", 0.5011, 0, 0.2509]], "relaxed_in": "r²SCAN", "starting_structure": "a calculated one from the Alexandria database"}, "ground_state": {"method": "r²SCAN", "program": "dft", "energy_above_hull_meV_per_atom": 13, "band_gap_eV": 0.0, "band_gap_with_spin_orbit_eV": 0.0, "magnetic_order": "ferrimagnetic", "kind_of_order_is_decided_in_this_method": false}, "notes_on_the_results": {"notes": ["Neither spin has a gap at the Fermi level in HSE06.", "HSE06's state is the lower of two that were found with the d or f orbitals filled differently, by 1 meV per atom.", "The remaining notes are on the crystal's structure and ground state.", "The magnetic order is undecided, since the lowest states are too close to rank with confidence."]}, "run_times": {"this_property": ["HSE06 single point with band energies (12 atoms, 64 k-points, bands at 9 k-points, spin-polarised): 26 min on 16 vCPUs (AMD EPYC).", "HSE06 single point with band energies, 3 runs (12 atoms, 64 k-points, bands at 9 k-points, spin-polarised): 7.5 to 18 min each on 32 vCPUs (AMD EPYC), summing to 36 min.", "PBEsol+U single point, 4 runs (12 atoms, 10 k-points, spin-polarised): 14 to 80 s each on 4 vCPUs (AMD EPYC), summing to 2.5 min.", "PBEsol+U search for the lowest filling of the orbitals (12 atoms, 10 k-points, spin-polarised, light settings): 26 s on 4 vCPUs (AMD EPYC).", "HSE06 single point with band energies, with its SCF unconverged (12 atoms, 64 k-points, bands at 9 k-points, spin-polarised): 40 s on 32 vCPUs (AMD EPYC).", "Together these used 27 vCPU-hours."]}}